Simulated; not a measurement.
{"formula": "Ti3Nb2Ir", "space_group": "Cmmm", "property": "plasma frequency and Fermi velocity", "method": {"name": "r²SCAN", "program": "The DFT code and BoltzTraP2 26.3.1", "known_error": "In our tests on 28 metals, its plasma frequencies missed the measured ones by 13% in the median and were mostly too high, most of all in the magnets Fe and FeSn, at 1.7 and 2.6 times the measured."}, "notes": ["BoltzTraP2 interpolated the bands from 3381 irreducible k-points. The sums over the Fermi surface are at 300 K, without spin–orbit coupling. The plasma frequency is Drude's, unscreened. All electrons are taken to have one mean free path λ, which isn't calculated. Correlations that make electrons heavier are left out."], "structure": {"cell": {"a": 4.424, "b": 13.378, "c": 6.631}, "sites": [["Ti", "4k", 0, 0, 0.2695], ["Ti", "8n", 0, 0.3304, 0.2668], ["Nb", "2b", 0.5, 0, 0], ["Nb", "2c", 0.5, 0, 0.5], ["Nb", "4i", 0, 0.1661, 0], ["Ir", "4j", 0, 0.1676, 0.5]], "relaxed_in": "r²SCAN", "starting_structure": "a calculated one from the Alexandria database"}, "values": {"plasma_frequency_eV": 3.98, "rms_fermi_velocity_1e5_m_per_s": 3.1, "resistivity_times_mean_free_path_1e-16_ohm_m2": 10.6, "lowest_plasma_frequency_eV": 3.72, "highest_plasma_frequency_eV": 4.12, "resistivity_times_mean_free_path_along_best_axis_1e-16_ohm_m2": 9.81, "resistivity_times_mean_free_path_along_worst_axis_1e-16_ohm_m2": 11.5}, "ground_state": {"method": "r²SCAN", "program": "dft", "energy_above_hull_meV_per_atom": 49, "magnetic_order": "none"}, "notes_on_the_results": {"notes": ["The plasma frequency is 4.12 eV along a, 4.08 along b and 3.72 along c, with a root mean square of 3.98. On their own k-mesh, these sums have 1.03 states per eV and atom at the Fermi level.", "The resistivity times λ is 9.81 × 10⁻¹⁶ Ω m² along a, 10.5 along b and 11.5 along c, with a harmonic mean of 10.6."]}, "run_times": {"this_property": ["r²SCAN single point with band energies, 12 runs (12 atoms, 216 k-points): from 11 s (bands at 83 k-points) to 37 s (bands at 1,127 k-points) on 16 vCPUs (AMD EPYC), summing to 4.7 min.", "BoltzTraP2, band interpolation and Boltzmann transport, 4 runs (12 atoms, 13 bands): from 4 s (83 irreducible k-points) to 9 s (1,222 irreducible k-points) on 4 vCPUs (Intel Xeon), summing to 21 s.", "BoltzTraP2, band interpolation and Boltzmann transport (12 atoms, 13 bands, 3,381 irreducible k-points): 63 s on 32 vCPUs (AMD EPYC).", "Together these used 1.8 vCPU-hours."]}}